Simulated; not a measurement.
{"formula": "Ba(OCN)I", "space_group": "Pnma", "property": "Seebeck coefficient against doping and temperature", "of": {"carriers": "electrons"}, "method": {"name": "Boltzmann equation at a constant relaxation time, on r²SCAN's bands with spin–orbit coupling", "program": "The DFT code and BoltzTraP2 26.3.1", "known_error": "In our only tests with gaps over 1 eV in r²SCAN, on three oxides and TiCoSb, whose gaps reach 2.2 eV, it fell short of all 14 measured coefficients, typically by a third. Our checks add no k-points between the lines that a note describes, so a value can occasionally be off by several times what they show, above all where many bands cross near an edge, as in a supercell."}, "notes": ["Each mass is that of one parabolic band with as many electrons and the same conductivity or Seebeck coefficient.", "The values without an axis are for grains of all orientations side by side.", "While one sign of carrier conducts, the coefficient depends on how the relaxation time changes with energy, and not on its length. The second set of values has scattering in proportion to the density of states, which in doped crystals missed measurements by more, nearly always falling short, and sometimes had the wrong sign.", "Doping only moves the Fermi level in the static crystal's bands, which is crude at 10²¹ per cm³. Phonon drag and polarons are left out, and whether the crystal can be so doped or so heated isn't calculated.", "The remaining notes are on the crystal's structure and ground state.", "The gap in r²SCAN is typically 20 to 30% too narrow, by our tests.", "With spin–orbit coupling a gap in r²SCAN is usually too narrow, so it needn't be nearer the real one than the gap without."], "caution": "Some of these results are doubtful; see the notes after them.", "structure": {"cell": {"a": 8.58, "b": 4.652, "c": 11.952}, "sites": [["Ba", "4c", 0.2375, 0.25, 0.1517], ["C", "4c", 0.1174, 0.25, 0.4489], ["O", "4c", 0.069, 0.25, 0.3538], ["N", "4c", 0.1627, 0.25, 0.5427], ["I", "4c", 0.0904, 0.25, 0.8567]], "relaxed_in": "r²SCAN", "starting_structure": "a calculated one from the Open Quantum Materials Database"}, "values": {"net_doping_per_cm3": [1e+18, 1e+19, 1e+20, 1e+21], "seebeck_coefficient_microvolt_per_K": {"300 K": [-475, -280, -115, -57], "600 K": [-591, -395, -214, -102], "900 K": [-676, -479, -289, -139]}, "seebeck_coefficient_with_scattering_by_density_of_states_microvolt_per_K": {"300 K": [-422, -228, -61, 17], "600 K": [-509, -311, -124, 7], "900 K": [-574, -376, -183, -27]}, "seebeck_coefficient_by_axis_microvolt_per_K": {"a": {"300 K": [-479, -284, -117, -39], "600 K": [-589, -392, -209, -86], "900 K": [-667, -469, -278, -126]}, "b": {"300 K": [-477, -282, -119, -59], "600 K": [-598, -402, -222, -102], "900 K": [-682, -484, -294, -138]}, "c": {"300 K": [-466, -271, -100, null], "600 K": [-571, -374, -194, -121], "900 K": [-669, -472, -285, -159]}}, "conductivity_over_relaxation_time_1e18_per_ohm_m_s": {"300 K": [0.034, 0.33, 3.0, 18], "600 K": [0.027, 0.27, 2.4, 16], "900 K": [0.02, 0.2, 1.9, 13]}, "conductivity_over_relaxation_time_by_axis_1e18_per_ohm_m_s": {"a": {"300 K": [0.021, 0.21, 2.0, 11], "600 K": [0.017, 0.17, 1.6, 9.2], "900 K": [0.012, 0.12, 1.1, 7.7]}, "b": {"300 K": [0.058, 0.58, 5.3, 36], "600 K": [0.048, 0.48, 4.5, 31], "900 K": [0.036, 0.36, 3.4, 26]}, "c": {"300 K": [0.022, 0.22, 1.8, null], "600 K": [0.015, 0.15, 1.3, 7.1], "900 K": [0.011, 0.1, 0.97, 6.7]}}, "fermi_level_above_the_conduction_band_bottom_eV": {"300 K": [-0.08, -0.02, 0.08, 0.25], "600 K": [-0.22, -0.1, 0.03, 0.22], "900 K": [-0.41, -0.23, -0.04, 0.18]}, "conductivity_mass_in_electron_masses": {"300 K": [0.83, 0.84, 0.93, 1.6], "600 K": [1.1, 1.1, 1.2, 1.8], "900 K": [1.4, 1.4, 1.5, 2.1]}, "seebeck_mass_in_electron_masses": {"300 K": [0.87, 0.87, 0.92, 1.9], "600 K": [1.1, 1.1, 1.2, 1.8], "900 K": [1.4, 1.4, 1.4, 1.8]}, "highest_power_factor_over_relaxation_time_1e10_W_per_m_K2_s": {"300 K": 5.7, "600 K": 16, "900 K": 26}, "doping_at_that_power_factor_per_cm3": {"300 K": 1e+21, "600 K": 9e+20, "900 K": 1e+21}, "seebeck_coefficient_at_that_power_factor_microvolt_per_K": {"300 K": -57, "600 K": -104, "900 K": -141}, "with_a_coefficient_of_at_least_100_microvolt_per_K": {"highest_power_factor_over_relaxation_time_1e10_W_per_m_K2_s": {"300 K": 4.0}, "doping_at_that_power_factor_per_cm3": {"300 K": 8e+19}, "seebeck_coefficient_at_that_power_factor_microvolt_per_K": {"300 K": -130}}, "gap_of_these_bands_eV": 4.8}, "ground_state": {"method": "r²SCAN", "program": "dft", "energy_above_hull_meV_per_atom": 45, "magnetic_order": "none"}, "notes_on_the_results": {"notes": ["The bands have a gap of 4.80 eV, against a gap of 5.09 eV without spin–orbit coupling.", "Within 0.3 eV of their bottom, the conduction bands have minima at Γ (one valley), at Γ (one valley, 0.15 eV higher), at Γ (one valley, 0.23 eV higher) and at a point near k = (0.5, 0.31, 0) (2 valleys, 0.25 eV higher). Here k is in the reciprocal axes of the conventional cell. Valleys with a barrier of under 15 meV between them count as one. Where two bands cross, the interpolation can make the crossing look like a valley.", "The sums count the calculated bands' states within 1.2 eV of the band edges, with BoltzTraP2's limit on the Fermi function's argument (fd._FD_XMAX) set to 60. For the second set, our script finds the mean squared velocity at each energy in bins of 0.005 meV, on up to eight randomly shifted k-meshes.", "BoltzTraP2 interpolated the bands from 133 k-points that symmetry leaves distinct, and misses further points near the edges by about 2 meV. The crystal's lattice planes lie up to 12.0 Å apart, so each k-point near a band edge was put on a line of 12 across the zone, at right angles to those planes. As a check, the sums were repeated with lines of half as many, and with a Fourier series that is smoother from one line to the next, each time with other random shifts. That changes the given tables of Seebeck coefficients and conductivities by 5% or less, with a coefficient's size taken as at least 86 μV/K and at most 500. Any that it changes by over 5%, or doesn't give, is null, as is an axis's coefficient wherever its conductivity is. So is any mass or power factor that rests on one, or itself changes by over 10%, or whose best doping isn't settled.", "The highest power factor is sought among the dopings of 10¹⁷ to 10²¹ per cm³ that give the coefficient the carriers' own sign, and leave the Fermi level within 0.5 eV of the gap. At 300 K it is still rising at one of those limits. At 300 K its coefficient is under 100 μV/K in size, so the carriers' own conduction of heat would leave a poor thermoelectric."]}, "run_times": {"this_property": ["r²SCAN+SOC single point with band energies, 2 runs (20 atoms, 24 k-points): 23 s (bands at 26 k-points) and 33 s (bands at 50 k-points) on 16 vCPUs (AMD EPYC).", "r²SCAN+SOC single point with band energies (20 atoms, 24 k-points, bands at 87 k-points): 3.1 min on 16 vCPUs (Intel Xeon).", "BoltzTraP2, band interpolation and Boltzmann transport, 3 runs (20 atoms, 22 bands): from 13 s (72 irreducible k-points) to 15 s (133 irreducible k-points) on 4 vCPUs (AMD EPYC), summing to 41 s.", "BoltzTraP2, band interpolation and search for valleys (20 atoms, 22 bands, 52 irreducible k-points): 2 s on 4 vCPUs (Intel Xeon).", "Together these used 67 vCPU-minutes."]}}